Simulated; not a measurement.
{"formula": "Cu(NH3)5F2·NH3", "space_group": "P2_1", "property": "band gap and magnetic moments under pressure", "method": {"name": "r²SCAN+rVV10, from cells of slightly less and more volume with the shape and atoms relaxed, at 0 K", "program": "dft", "known_error": "In our tests of r²SCAN on nine mostly stiff crystals without moments, the gap's dE/d ln V was on average 1.0 eV from the measured one and its dE/dP 7 meV per GPa, though a soft crystal's error per GPa can be many times that, and those tests say nothing of a magnet's slopes."}, "notes": ["Its molecules, chains or layers are only weakly bound to one another, so the modulus, and any slope per GPa, is rough.", "The remaining notes are on the crystal's structure and ground state.", "Without a U, the gap in r²SCAN+rVV10 of a compound with moments on an open d shell can be several times too narrow.", "r²SCAN+rVV10 can choose the wrong magnetic order, or give one to a crystal that really has none."], "caution": "Some of these results are doubtful; see the notes after them.", "structure": {"cell": {"a": 7.165, "b": 5.977, "c": 9.902, "beta": 111.36}, "sites": [["Cu", "2a", 0.1286, -0.0099, 0.2931], ["N", "2a", 0.0354, 0.7227, 0.649], ["N", "2a", 0.0768, 0.4822, 0.9099], ["N", "2a", 0.1866, 0.6606, 0.2738], ["N", "2a", 0.3411, -0.0041, 0.494], ["N", "2a", 0.35, 0.1524, 0.2075], ["N", "2a", 0.473, 0.1766, 0.8436], ["H", "2a", -0.0017, 0.9474, 0.0219], ["H", "2a", 0.0545, 0.3205, 0.4337], ["H", "2a", 0.0642, 0.5794, 0.203], ["H", "2a", 0.1098, 0.8196, 0.7375], ["H", "2a", 0.1405, 0.6377, 0.9349], ["H", "2a", 0.1358, 0.6365, 0.6164], ["H", "2a", 0.1853, 0.3652, 0.9243], ["H", "2a", 0.2287, 0.58, 0.3716], ["H", "2a", 0.3015, 0.6473, 0.2355], ["H", "2a", 0.3248, 0.8755, 0.5611], ["H", "2a", 0.3133, 0.0859, 0.1059], ["H", "2a", 0.342, 0.1494, 0.5401], ["H", "2a", 0.3677, 0.3199, 0.1989], ["H", "2a", 0.3761, 0.0824, 0.8745], ["H", "2a", 0.3892, 0.2815, 0.7633], ["H", "2a", 0.4448, 0.7727, 0.0703], ["H", "2a", 0.4766, 0.9726, 0.4825], ["H", "2a", 0.4863, 0.0906, 0.2719], ["F", "2a", 0.1785, 0.9417, 0.9263], ["F", "2a", 0.2993, 0.4605, 0.5636]], "relaxed_in": "r²SCAN+rVV10", "starting_structure": "a calculated one from the Materials Cloud three-dimensional crystals database, as copied in the data set Massive Atomic Diversity"}, "values": {"gap_slope_with_pressure_meV_per_GPa": -10.4, "gap_slope_with_log_volume_eV": 0.26, "least_direct_gap_slope_with_log_volume_eV": null, "log_moment_slope_with_log_volume": null, "hydrostatic_bulk_modulus_GPa": 24.8}, "ground_state": {"method": "r²SCAN+rVV10", "program": "dft", "energy_above_hull_meV_per_atom": 15, "band_gap_eV": 1.87, "magnetic_order": "antiferromagnetic", "kind_of_order_is_decided_in_this_method": false}, "notes_on_the_results": {"notes": ["With 2% less and more volume (steps of 0.02 in ln V), and the shape and atoms relaxed, in the same magnetic order, the pressure changes by +0.53 and −0.47 GPa, which is a bulk modulus of 24.8 GPa. Each 1% of volume changes a by 0.35%, b by 0.23% and c by 0.47%, and the angles too.", "The r²SCAN+rVV10 gap changes by −5 meV when squeezed and by +5 meV when stretched, so dE/d ln V is 0.26 eV and dE/dP is −10.4 meV per GPa.", "The least direct gap is given no slope, since the cell folds the bands of a smaller one.", "The moments are too weak for a slope, at 0.042 μB per atom. From the squeezed cell to the stretched one, the integral of the spin density's size is 0.042, 0.042 and 0.042 μB per atom.", "A slope of under 1 eV in the volume is within the method's error, so even its sign is unsure.", "The remaining notes are on the crystal's structure and ground state.", "The magnetic order is undecided, since the lowest states are too close to rank with confidence.", "The gap depends on the order: in r²SCAN+rVV10 and on the same k-points, another state, with a net moment of 1.0 μB per formula unit, has a gap that is 0.15 eV narrower."]}, "run_times": {"this_property": ["r²SCAN+rVV10 relaxation in a fixed cell, 9 runs (54 atoms, 96 k-points, spin-polarised): from 47 s (1 step) to 3.6 min (3 steps) on 16 vCPUs, summing to 16 min.", "r²SCAN+rVV10 single point with band energies, 3 runs (54 atoms, 96 k-points, spin-polarised): from 48 s (bands at 53 k-points) to 63 s (bands at 45 k-points) on 16 vCPUs (AMD EPYC), summing to 2.7 min.", "Together these used 5.0 vCPU-hours."]}}